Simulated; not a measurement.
{"formula": "Ho3Ir2Ge3", "space_group": "Cmcm", "property": "orbital make-up of the electronic states", "method": {"name": "r²SCAN, with Löwdin's projections of the states", "program": "our DFT code", "known_error": "In our tests on 61 crystals, our DFT code and VASP agreed within 0.05 eV on a centre and 1 point on a share nine times in ten, but another choice of orbitals often changes a share by 10 to 60% of itself, and typically moves a centre by 0.1 eV, or by 0.3 for an early metal's d and 0.7 for a metal's p."}, "notes": ["Our DFT code projects the states on free atoms' orbitals, made orthogonal by Löwdin's method, and our own script averages over energy, so counts and shares are approximate.", "A shell's centre is the mean energy of the middle 80% of its filled states, over all its element's atoms, and its marks are the means around their 10% and 90% points. Its count includes its share of the bonds, so a formally empty shell has one too.", "Energies are from the Fermi level, and states are counted down to −12 eV, or −17 for Ho 5d, Ge 4s and Ge 4p. A shell may have gaps between its marks, so its centre is a mean and needn't be a level. Weight in a distant band can pull a mark far out, and the centre too.", "Densities of states are of both spins, and are converged to about 5%, except beside narrow peaks and in dips. Those at the Fermi level are averaged over about 0.1 eV, so beside a steep edge they take in its tail.", "The rest of the states lies in shells that aren't named, such as most elements' outer s, or in no orbital, as between the atoms. Most metals' empty p shells aren't projected on, so their neighbours' counts and shares take in part of that weight.", "The d shell of Ho is wide enough to take in part of the neighbours' states, so its weight in the filled states and at the Fermi level can be too high.", "These states are calculated without spin–orbit coupling, which would split Ir 5d.", "The remaining notes are on the crystal's structure and ground state.", "Ho is calculated as trivalent, with its 4f electrons held in the core, so their moment and levels are left out. Its PAW file is pslibrary's, regenerated with an added f projector that was set by agreement with VASP.", "The ground state's values with spin–orbit coupling are our DFT code's without it, plus the changes that VASP finds in r²SCAN, since our DFT code can't add it with our PAW files that hold 4f electrons in the core."], "structure": {"cell": {"a": 4.28, "b": 10.382, "c": 14.205}, "sites": [["Ho", "4c", 0, 0.142, 0.25], ["Ho", "8f", 0, 0.4148, 0.11], ["Ir", "8f", 0, 0.3003, 0.6023], ["Ge", "4c", 0, 0.8433, 0.25], ["Ge", "8f", 0, 0.1236, 0.0353]], "relaxed_in": "r²SCAN", "starting_structure": "a calculated one from the Materials Project"}, "values": {"filled_shells": {"Ho 5d": {"electrons_per_atom": 2.1, "centre_eV": -2.7, "lower_mark_eV": -7.6, "upper_mark_eV": -0.5}, "Ir 5d": {"electrons_per_atom": 8.1, "centre_eV": -2.85, "lower_mark_eV": -4.7, "upper_mark_eV": -1.1}, "Ge 4s": {"electrons_per_atom": 1.3, "centre_eV": -9.12, "lower_mark_eV": -10.7, "upper_mark_eV": -4.6}, "Ge 4p": {"electrons_per_atom": 2.9, "centre_eV": -3.24, "lower_mark_eV": -5.7, "upper_mark_eV": -0.7}}, "states_at_the_fermi_level_per_eV_per_atom": 0.37, "mean_states_per_eV_per_atom_in_ranges_from_the_fermi_level": {"−1.5 to 0 eV": 0.61, "−0.3 to 0 eV": 0.4, "0 to 0.3 eV": 0.45, "0 to 1.5 eV": 0.45}, "shares_at_the_fermi_level_percent": {"Ho 5d": 37, "Ir 5d": 27, "Ge 4p": 27, "Ge 4s": 2, "the rest": 7}, "states_at_the_fermi_level_per_eV_per_atom_of_its_element": {"Ho 5d": 0.36, "Ir 5d": 0.4, "Ge 4s": 0.015, "Ge 4p": 0.26}}, "ground_state": {"method": "r²SCAN", "program": "our DFT code", "energy_above_hull_meV_per_atom": 3, "magnetic_order_without_4f_moments": "none"}, "notes_on_the_results": {"notes": ["Within 1.5 eV of the Fermi level the density of states, per eV and atom and averaged over about 0.1 eV, is highest (0.82) at −1.35 eV. Within 1.5 eV of the Fermi level it is lowest (0.31) at +0.60 eV."]}, "run_times": {"this_property": ["Our DFT code, r²SCAN single point with density of states (16 atoms, 243 k-points, 1,445-point k-mesh for the density of states): 72 s on 16 vCPUs (AMD EPYC)."]}}